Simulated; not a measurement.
{"title": "A matched pair for the selective deposition of HfO₂: HfCl₄, with Et₂S₂ as the inhibitor, on Cu(111) and on SiO₂", "precursor": "HfCl₄ [hafnium tetrachloride]", "inhibitor": "Et₂S₂ [diethyl disulfide]", "series": ["Selective deposition: HfCl₄ [hafnium tetrachloride], after each inhibitor, on two surfaces. The first is bare Cu(111), and the second is amorphous SiO₂ with 4.1 OH per nm²"], "method": "Plane-wave PAW DFT, on periodic slabs. Learned potentials quenched any glass and proposed the poses and paths, and r²SCAN+rVV10 refined the lowest, so it gives the structures, bond lengths and charges. The other functionals' energies are single points on those structures, with hybrids only where the slab has a gap. A lower pose or path may exist, and only a few sorts of first reaction were searched. On a layer those were up to three sorts at what is left of the surface, and one attack on the inhibitor.", "known_errors": "Such calculations failed our test of whether they predict a measured selectivity. A kinetic rule, which we fixed beforehand, turned their energies into a call of growth on one surface, on the other, or with no selectivity. It was right for 22 of 50 published cases (44%), where always saying “no selectivity” is right for 25. Of the 25 selective cases it got 6 and had 3 backwards, and it called 9 of the other 25 selective. Where all the functionals agreed it was right for 19 of 38. On 24 further cases it got 11, as does that same guess. This tests the slabs, the energies and that rule together, and says nothing of any one energy's accuracy. The simpler comparisons of rates that are given here weren't tested themselves, and neither they nor the methods' agreement should be read as a forecast of whether or where a film grows. Each surface is one small, ideal patch, which is taken to stay as it is. A rate is that of the most reactive site that was found, however scarce, so a face with few such sites can seem as reactive as one with many. Steps, grain boundaries, dirt, later reactions, the precursor's decomposition in the gas and the growth of nuclei are left out, so a ratio of first steps' rates isn't a film's selectivity. This method's transition states missed our check against measurements: r²SCAN+rVV10 put 18 of 19, mostly of small molecules on silicon and metals, lower against the gas than experiments do, and was off by 0.38 eV on average (76% of their mean size, or 3.7 decades in a rate at 250 °C), and rev-vdW-DF2 by 0.30 eV (59%). A second check judged r²SCAN+rVV10's mean errors by pass marks that we fixed beforehand. Its measurements are mostly of small molecules, and its desorptions mostly of weakly bound ones, near 200 K. The 55 free-energy barriers to desorption from metals were 22% off, mostly too high, which passes, but is no better than guessing one value for all (rev-vdW-DF2 was 30% off, mostly too low, and misses). Without Au and Ag r²SCAN+rVV10's error is 32%, which would miss. The 31 on bare oxides and graphite were 18% off, which passes (rev-vdW-DF2 was 29% off, and misses). The 20 prefactors of desorption were 1.5 decades off, mostly too high, which only just passes, but is no better than guessing one value for all. The 16 free-energy barriers to a first reaction on metals were 26% off, mostly too low, which misses (rev-vdW-DF2 was 26% off, mostly too low, and misses). The 14 free-energy barriers to a layer's decomposition on metals were 51% off, mostly too high, which misses, and is no better than guessing one value for all (rev-vdW-DF2 was 50% off, and misses). The worst was four times too high, in a perfect layer that left its fragments no free site, and 3 more layers gave no value. The 10 chances that a precursor reacts at a collision were 4.2 decades off, too high in 8, which misses, and is no better than guessing one value for all (rev-vdW-DF2 was 4.0 decades off, too high in 8, and misses). About half of those references are our estimates from the dose that saturates a face, whereas the calculation is for its best site. The 12 chances that H₂ or CH₄ reacts at a collision with a metal were 1.6 decades off, too high in 12, which passes (rev-vdW-DF2 was 1.0 decades off, too high in 10, and passes). The 43 full layers' densities were 27% off, which misses. On metals the outcome was right for 42 of 43 molecules that react on heating, and 18 of 27 that leave whole, which misses. Another 5 of its slowest cases hadn't ended. No rate was checked for a precursor of Mo, Ru or Hf, on a native oxide, or for any precursor on a layer. The SiO₂ slab isn't in its lowest form. The values here count from the slab as it was prepared, unless they say otherwise.", "definitions": "Energies are electronic ones, in eV, with no zero-point term. A binding energy, a top and a reaction energy count from the surface and the molecule apart, and are negative where they lie lower. A reaction's top is its highest saddle, or what stands in for one, and its products may lie higher still. Its barrier is that top above the whole molecule's bound state, as it's given. No barrier was searched between that state and the gas or a path's start, so the desorption barrier is taken as the binding's size. A reaction's values are those of the site where its path was followed, and its product may lie lower at another. A table of the fastest reaction's rates takes each method's own fastest at each temperature. But on a layer each reaction's way in from the gas was followed too, and gives the top where it's the harder step. A layer's loss counts from the intact layer, with any co-reactant apart. It's that of one of the better-held molecules, so a weaker one may go sooner, and the last ones later. A method that has no value for it is given r²SCAN+rVV10's in the fates. Those and the uptakes are a freshly dosed layer's, before any co-reactant. A star marks what is bound to the surface, and ·H a molecule or ligand that has taken up a hydrogen.", "rates": {"about": "Rates are by transition-state theory, from each named method's energies on r²SCAN+rVV10's structures, with a value for each temperature. The spread is the range of the methods' logarithms. rev-vdW-DF2 and optB88-vdW are close kin, so their agreement shows little. Gases are ideal, with their translation, rigid rotation, symmetry number and spin. Calculated vibrations are r²SCAN+rVV10's harmonic ones, of the whole molecule and of the surface's light atoms that it engages. A small imaginary one counts as real, and any under 50 cm⁻¹ is raised to that. Vibrations from the clean face are r²SCAN+rVV10's harmonic ones for the same sort of state without the inhibitor, so they leave out any entropy that crowding takes. Estimated vibrations come from a rule of ours, which turns a gas's rigid motions into soft vibrations and is fitted to calculated ones, so their prefactors are only typical ones. On 919 calculated states, most of them outside that fit, it misses the free energy's thermal part by 12% on average (about 13-fold in a rate at 280 °C), and by far more with bulky ligands, so it's shifted to match a like calculated state where there is one. Every site is taken to cover 0.2 nm², to match the calculated one, to ignore its neighbours and to trap each molecule that strikes it while it's empty. Desorption follows from that by detailed balance. “At once” marks a constant over kT/h, about 10¹³ s⁻¹, where this theory fails and no spread is given. A reaction's rate is how fast an unreacted site is converted for good, if that were its only reaction. A product can fall back until its by-product leaves, or until a further step uses it up, which is assumed to take a second. Only the time that a site spends unreacted is counted, so a rate can exceed that step's. A layer's group that leaves as a molecule counts as lost only once it's in the gas. The rate includes the wait for a molecule, so it can't exceed the collisions, and methods that all reach that limit may still differ on the barrier. Tunnelling, other conformers and a weakly bound molecule's free gliding are left out, so the spread isn't the whole error. These are single steps on an ideal face, and not rates of growth.", "celsius": [150, 250, 350], "pressures_Pa": {"precursor": 10, "inhibitor": 100}}, "surfaces": {"Cu(111)": {"is": "bare Cu(111)", "work_function_eV": {"r²SCAN+rVV10": 4.93}}, "SiO₂": {"is": "amorphous SiO₂ with 4.1 OH per nm²", "note": "This is one patch of 1.5 nm² of one glass, whose sites differ from each other and from other patches'. It has strained small rings, and hollows about 5 Å deep.", "slab's_band_edges_from_the_vacuum_eV": {"r²SCAN+rVV10": {"highest_filled": -8.15, "lowest_empty": -1.93}, "HSE06-D3(BJ)": {"highest_filled": -9.09, "lowest_empty": -1.75}}}}, "precursor_on_the_clean_surfaces": {"Cu(111)": {"cell": "0.88 nm², 64 atoms before the gas, 4×4 k-points and 510 eV", "whole_molecule": {"held_by": "4 bonds between its Hf and the face's Cu and 3 bonds between its Cl and the face's Cu", "shortest_distances_Å": {"its Hf to the face's Cu": 2.51, "its Cl to the face's Cu": 2.43}, "its_most_stretched_bond": "Hf–Cl, by 8%", "bader_charge_of_the_bound_molecule_e": -0.3, "binding_energy_eV": {"r²SCAN+rVV10": -1.24, "rev-vdW-DF2": -0.72, "optB88-vdW": -0.78, "spread": "0.52 eV (42%)"}, "vibrations": "calculated", "desorption": {"log10_prefactor_per_second_at_250_C": 16.5, "log10_rate_constant_per_second": {"r²SCAN+rVV10": [3.0, 5.6, 7.4], "rev-vdW-DF2": [9.2, 10.6, 11.6], "optB88-vdW": [8.5, 10.1, 11.1], "spread": [6.2, 5.0, 4.2]}}}, "fastest_reaction_by_r²SCAN+rVV10_at_250_C": {"equation": "HfCl₄ → HfCl₃* + Cl*", "doubts": ["Some of these results are doubtful; see the notes after them."], "sort": "scission of its Hf–Cl bond", "lengths_at_its_top_Å": {"Hf–Cl, parting": 2.95}, "bader_charge_of_the_gas's_atoms_at_its_end_e": -0.21, "reaction_energy_eV": {"r²SCAN+rVV10": -1.19, "rev-vdW-DF2": -0.71, "optB88-vdW": -0.77, "spread": "0.48 eV (40%)"}, "vibrations": "calculated", "log10_prefactor_per_second_at_250_C": 12.8, "notes_on_the_results": {"doubts": ["By r²SCAN+rVV10 at 250 °C its product mostly falls back, so its rate rests on the assumed further step, and would be higher if that is quicker, as when its parts move apart on the metal or one of them desorbs."]}}}, "SiO₂": {"cell": "1.45 nm², 101 atoms before the gas, 1×1 k-points and 540 eV", "whole_molecule": {"held_by": "2 bonds between its Hf and the face's O and 2 hydrogen bonds between its Cl and the face's H", "shortest_distances_Å": {"its Hf to the face's O": 2.32, "its Cl to the face's H": 2.36}, "its_most_stretched_bond": "Hf–Cl, by 6%", "bader_charge_of_the_bound_molecule_e": -0.04, "binding_energy_eV": {"r²SCAN+rVV10": -1.32, "rev-vdW-DF2": -1.03, "optB88-vdW": -1.28, "HSE06-D3(BJ)": -1.36, "ωB97M-V": -1.44, "spread": "0.41 eV (31%)"}, "vibrations": "calculated", "desorption": {"log10_prefactor_per_second_at_250_C": 17.4, "log10_rate_constant_per_second": {"r²SCAN+rVV10": [3.0, 5.7, 7.6], "rev-vdW-DF2": [6.4, 8.5, 9.9], "optB88-vdW": [3.5, 6.2, 8.0], "HSE06-D3(BJ)": [2.5, 5.4, 7.3], "ωB97M-V": [1.6, 4.6, 6.7], "spread": [4.8, 3.9, 3.2]}}}, "fastest_reaction_by_r²SCAN+rVV10_at_250_C": {"equation": "O–H* + HfCl₄ → O–HfCl₃* + HCl", "sort": "exchange of its Cl with the face's O–H", "lengths_at_its_top_Å": {"O–H, parting": 1.39, "H–Cl, forming": 1.43, "Hf–O, forming": 2.1}, "reaction_energy_with_the_by_product_in_the_gas_eV": {"r²SCAN+rVV10": -0.56, "rev-vdW-DF2": -0.43, "optB88-vdW": -0.59, "HSE06-D3(BJ)": -0.66, "ωB97M-V": -0.67, "spread": "0.24 eV (43%)"}, "desorption_barrier_of_the_by_product_eV": {"r²SCAN+rVV10": 0.5, "rev-vdW-DF2": 0.4, "optB88-vdW": 0.49, "HSE06-D3(BJ)": 0.43, "ωB97M-V": 0.49, "spread": "0.10 eV (20%)"}, "vibrations": "calculated", "log10_prefactor_per_second_at_250_C": 12.5}}}, "inhibitor_on_the_clean_surfaces": {"Cu(111)": {"cell": "0.88 nm², 64 atoms before the gas, 4×4 k-points and 510 eV", "doubts": ["Some of these results are doubtful; see the notes after them."], "whole_molecule": {"held_by": "2 bonds between its S and the face's Cu", "shortest_distances_Å": {"its S to the face's Cu": 2.32}, "bader_charge_of_the_bound_molecule_e": 0.06, "binding_energy_eV": {"r²SCAN+rVV10": -1.44, "rev-vdW-DF2": -1.13, "optB88-vdW": -1.2, "spread": "0.31 eV (22%)"}, "vibrations": "calculated", "desorption": {"log10_prefactor_per_second_at_250_C": 17.1, "log10_rate_constant_per_second": {"r²SCAN+rVV10": [1.0, 4.1, 6.2], "rev-vdW-DF2": [4.7, 7.1, 8.7], "optB88-vdW": [3.9, 6.5, 8.2], "spread": [3.7, 3.0, 2.5]}}}, "fastest_reaction_by_r²SCAN+rVV10_at_250_C": {"equation": "Et₂S₂ → C₂H₅S* + C₂H₅S* (one of its paths)", "doubts": ["Some of these results are doubtful; see the notes after them."], "sort": "scission of its S–S bond", "lengths_at_its_top_Å": {"S–S, parting": 2.32}, "bader_charge_of_the_gas's_atoms_at_its_end_e": -0.76, "reaction_energy_eV": {"r²SCAN+rVV10": -2.94, "rev-vdW-DF2": -2.29, "optB88-vdW": -2.33, "spread": "0.65 eV (22%)"}, "vibrations": "calculated", "log10_prefactor_per_second_at_250_C": 13.1, "notes_on_the_results": {"doubts": ["On its path the molecule comes near its periodic image, so the values include that contact."]}}, "other_reactions": [{"equation": "Et₂S₂ → C₂H₅S* + C₂H₅S* (one of its paths)", "r²SCAN+rVV10": {"reaction_energy_eV": -2.94}}], "notes_on_the_results": {"doubts": ["The bound molecule comes within 2.9 Å of its periodic image, so its energy includes that contact."]}}, "SiO₂": {"cell": "1.45 nm², 101 atoms before the gas, 1×1 k-points and 540 eV", "whole_molecule": {"held_by": "2 hydrogen bonds between its S and the face's H", "shortest_distances_Å": {"its S to the face's H": 2.28}, "bader_charge_of_the_bound_molecule_e": 0.09, "binding_energy_eV": {"r²SCAN+rVV10": -1.04, "rev-vdW-DF2": -1.01, "optB88-vdW": -1.28, "HSE06-D3(BJ)": -1.19, "ωB97M-V": -1.06, "spread": "0.27 eV (26%)"}, "vibrations": "calculated", "desorption": {"log10_prefactor_per_second_at_250_C": 16.9, "log10_rate_constant_per_second": {"r²SCAN+rVV10": [5.9, 8.1, 9.5], "rev-vdW-DF2": [6.3, 8.4, 9.7], "optB88-vdW": [3.0, 5.7, 7.5], "HSE06-D3(BJ)": [4.1, 6.6, 8.2], "ωB97M-V": [5.7, 7.9, 9.3], "spread": [3.3, 2.7, 2.2]}}}, "reactions": "None was found, of the sorts that are searched."}}, "inhibitor_layers": {"Cu(111)": {"form": "a layer of C₂H₅S from Et₂S₂, held by S–Cu bonds (Et₂S₂ → 2 C₂H₅S*)", "molecules_in_the_cell": 4, "molecules_per_nm2": 2.7, "height_Å": 5.3, "bonds_to_the_face": {"S–Cu": {"for_each_molecule": 5.5, "mean_Å": 2.31}}, "share_of_the_face_hidden_from_above": 0.95, "widest_opening_from_above_Å": 0.9, "widest_opening_with_one_missing_Å": 2.7, "energy_of_adding_the_first_eV": {"r²SCAN+rVV10": -2.93, "rev-vdW-DF2": -2.27, "optB88-vdW": -2.3, "spread": "0.66 eV (23%)"}, "loss_by_heat": {"equation": "C₂H₅S* → C₂H₅* + S*", "doubts": ["Some of these results are doubtful; see the notes after them."], "reaction_energy_eV": {"r²SCAN+rVV10": 0.26, "rev-vdW-DF2": 0.4, "optB88-vdW": 0.43, "spread": "0.17 eV (65%)"}, "vibrations": "calculated and estimated", "log10_rate_of_crossing_its_top_per_molecule_per_second": {"r²SCAN+rVV10": [-0.4, 2.2, 3.9], "rev-vdW-DF2": [-0.1, 2.4, 4.1], "optB88-vdW": [-0.5, 2.1, 3.9], "spread": [0.4, 0.3, 0.2]}, "notes_on_the_results": {"doubts": ["By r²SCAN+rVV10 at 250 °C its product mostly falls back, so its rate of crossing is an upper limit on its decomposing by this path.", "In C₂H₅S* → C₂H₅* + S* nothing was followed to the gas. Its products lie where the path ended, which may be far above their lowest places. So the molecule may decompose nearly as fast as it crosses that top."]}}}, "SiO₂": {"no_layer": "No layer was built, since by r²SCAN+rVV10 the whole molecule leaves within a second even at 100 °C, and no reaction that was found would leave a lasting product within an hour at 1 kPa and up to 400 °C."}}, "precursor_on_a_full_layer": {"Cu(111)": {"note": "These take the layer as given, though r²SCAN+rVV10 doesn't show it to stay at 250 or 350 °C.", "whole_molecule": {"held_by": "bonding of its Hf to an inhibitor's S and bonding of its Cl to the face's Cu", "shortest_distances_Å": {"its Cl to the face's Cu": 2.48, "its Hf to an inhibitor's S": 2.66}, "height_of_its_Hf_above_the_undisturbed_layer's_highest_heavy_atom_Å": -0.7, "bader_charge_of_the_bound_molecule_e": -0.18, "binding_energy_eV": {"r²SCAN+rVV10": -0.79, "rev-vdW-DF2": -0.4, "optB88-vdW": -0.59, "spread": "0.39 eV (49%)"}, "vibrations": "estimated", "desorption": {"log10_prefactor_per_second_at_250_C": 16.8, "log10_rate_constant_per_second": {"r²SCAN+rVV10": [8.2, 9.8, 11.0], "rev-vdW-DF2": [12.8, "at once", "at once"], "optB88-vdW": [10.5, 11.7, 12.5], "spread": [4.6, null, null]}}}, "other_reactions": [{"equation": "HfCl₄ → HfCl₃* + Cl*", "doubts": ["Some of these results are doubtful; see the notes after them."], "r²SCAN+rVV10": {"reaction_energy_eV": -0.5}, "notes_on_the_results": {"doubts": ["At 250 °C its product mostly falls back.", "Its saddle wasn't followed down to the reactants and the products.", "The search moved inhibitors by up to 1.7 Å across the face, and the energies include that. No barrier to those moves was calculated, so the layer may block more than this shows."]}}]}}, "precursor_on_a_layer_with_one_molecule_missing": {"Cu(111)": {"note": "These take the layer as given, though r²SCAN+rVV10 doesn't show it to stay at 250 or 350 °C.", "doubts": ["Some of these results are doubtful; see the notes after them."], "not_searched": ["No further reaction was searched, since in the learned potential the precursor reacts freely with the face itself."], "whole_molecule": {"held_by": "bonding of its Hf to an inhibitor's S and bonding of its Cl to the face's Cu", "shortest_distances_Å": {"its Cl to the face's Cu": 2.49, "its Hf to an inhibitor's S": 2.71}, "height_of_its_Hf_above_the_undisturbed_layer's_highest_heavy_atom_Å": 0.2, "bader_charge_of_the_bound_molecule_e": -0.15, "binding_energy_eV": {"r²SCAN+rVV10": -1.79, "rev-vdW-DF2": -1.53, "optB88-vdW": -1.77, "spread": "0.26 eV (15%)"}, "vibrations": "estimated", "desorption": {"log10_prefactor_per_second_at_250_C": 16.8, "log10_rate_constant_per_second": {"r²SCAN+rVV10": [-3.7, 0.2, 2.9], "rev-vdW-DF2": [-0.7, 2.7, 5.0], "optB88-vdW": [-3.5, 0.4, 3.1], "spread": [3.0, 2.5, 2.1]}}}, "fastest_reaction_by_r²SCAN+rVV10_at_250_C": {"equation": "HfCl₄ → HfCl₃* + Cl*", "doubts": ["Some of these results are doubtful; see the notes after them."], "sort": "scission of its Hf–Cl bond", "lengths_at_its_top_Å": {"Hf–Cl, parting": 3.36}, "reaction_energy_eV": {"r²SCAN+rVV10": -1.91, "rev-vdW-DF2": -1.47, "optB88-vdW": -1.57, "spread": "0.44 eV (23%)"}, "vibrations": "from the clean face and estimated", "log10_prefactor_per_second_at_250_C": 13.1, "notes_on_the_results": {"doubts": ["By r²SCAN+rVV10 at 250 °C its product mostly falls back, so its rate rests on the assumed further step, and would be higher if that is quicker, as when its parts move apart on the metal or one of them desorbs.", "The search met a form of the layer that lies 0.16 eV below the one that it was given, and its energies count from that.", "The search moved inhibitors by up to 3.2 Å across the face, and the energies include that. No barrier to those moves was calculated, so the layer may block more than this shows."]}}, "notes_on_the_results": {"doubts": ["The search met a form of the layer that lies 0.16 eV below the one that it was given, and its energies count from that.", "The search moved inhibitors by up to 2.5 Å across the face, and the energies include that. No barrier to those moves was calculated, so the layer may block more than this shows."]}}}, "comparison": {"about": "These are calculated steps on ideal slabs, and no forecast of whether or where a film grows, even where the methods agree. A rule that we built on such steps called 22 of 50 published cases of selective deposition rightly (44%), where always saying “no selectivity” gets 25. What follows comes from the same states as the rates above. The precursor's uptake is how often an empty site gains it for at least a second. Where the bound molecule stays that long, every collision is assumed to count, less any that a calculated saddle before that state turns back. Otherwise it's the collisions times the chance of its likeliest reaction that leaves its central atom there. It has a range where a product can fall back or carry that atom off, or where the whole molecule, if it ignored its neighbours, would fill most sites but leaves within a second, as the further step that uses that state up takes a second or no time. Where r²SCAN+rVV10 has a by-product leave within that second, its calculated exit is the further step, and gives no range. By our own criterion the inhibitor stays where a lone molecule takes the layer's form within 100 s at 100 Pa, and then can't return to the gas within a second. A form that loses an H to a metal, or an acidic one to a bare metallic nitride's N or a metal's adsorbed O (whose hop to the metal is assumed), stays instead unless it's over 0.2 eV uphill in free energy, with that H adsorbed or gone as H₂ at 0.1 Pa, and always where we lack the H's energy. The layer is then taken to be complete, unless heat removes one of its molecules, or takes one over the top of a scission on a metal (other than a β hydrogen's), within a second, which may only thin it, and the precursor then has no rate. Nor has it where a form that wouldn't last crosses such a top, or loses one of two fragments other than H, sooner than it returns to the gas. Otherwise, where no form stays the surface is taken to be clean, though a few molecules may still break there, and where only another form does, whose layer wasn't calculated, the precursor has no rate. A layer is full by our own cut-off on what a further molecule gains, and a missing molecule's site is as it was before the inhibitor came. Further bonds, cross-links and reactions of a molecule's leftover ligands are left out, and only a few sorts of loss were searched. A form that has given off a by-product is assumed not to return, though on a hydroxylated oxide it might, by taking a neighbouring OH's proton.", "the_inhibitor's_fate": {"Cu(111)": {"r²SCAN+rVV10": ["stays unless it decomposes", "thins or decomposes", "thins or decomposes"], "rev-vdW-DF2": ["stays unless it decomposes", "thins or decomposes", "thins or decomposes"], "optB88-vdW": ["stays unless it decomposes", "thins or decomposes", "thins or decomposes"]}, "SiO₂": {"r²SCAN+rVV10": ["doesn't stay", "doesn't stay", "doesn't stay"], "rev-vdW-DF2": ["doesn't stay", "doesn't stay", "doesn't stay"], "optB88-vdW": ["doesn't stay", "doesn't stay", "doesn't stay"], "HSE06-D3(BJ)": ["doesn't stay", "doesn't stay", "doesn't stay"], "ωB97M-V": ["doesn't stay", "doesn't stay", "doesn't stay"]}}, "log10_of_the_precursor's_uptake_on_Cu(111)_over_that_on_SiO₂": {"without the inhibitor": {"r²SCAN+rVV10": ["-3.0 to 0.0", "-5.5 to 0.0", "-7.1 to 0.0"], "rev-vdW-DF2": ["-8.7 to 0.1", "-9.8 to 0.4", "-10.1 to 0.9"], "optB88-vdW": ["-8.1 to 0.0", "-9.6 to 0.0", "-10.5 to 0.0"], "spread": [5.7, 4.3, 3.4]}}, "at_250_C": {"the inhibitor": "By r²SCAN+rVV10, on Cu(111) the inhibitor thins or decomposes, and on SiO₂ it doesn't stay. On Cu(111) heat breaks up a better-held molecule of the layer in very roughly 10^-2 s (C₂H₅S* → C₂H₅* + S*, +0.3 eV), though its fragments may rejoin. What that leaves can differ from the calculated gap.", "without the inhibitor": "By r²SCAN+rVV10, on Cu(111) the precursor is taken up by reacting (HfCl₄ → HfCl₃* + Cl*), at about 10^-1 s⁻¹, or at about 10^4 s⁻¹ if that product, which can fall back, is used up at once. On SiO₂ the precursor is taken up by reacting (O–H* + HfCl₄ → O–HfCl₃* + HCl), at about 10^4 s⁻¹. Its calculated uptake is left undecided between the two by all 3 methods."}}, "run_times": {"about": "Measured hours of all the calculations that this pair draws on, most of which other records share. A card is a GPU.", "programs": ["dft", "dft", "PET-MAD-S 1.6.0", "dft-python", "simple-dftd3 1.7"], "r²SCAN+rVV10": {"core_hours": 1001.69}, "rev-vdW-DF2": {"core_hours": 160.84}, "optB88-vdW": {"core_hours": 167.7}, "HSE06-D3(BJ)": {"core_hours": 2.42, "card_hours": 0.03}, "ωB97M-V": {"core_hours": 3.62, "card_hours": 0.06}, "searches, and other runs": {"core_hours": 502.57, "card_hours": 0.13}}}